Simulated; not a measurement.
{"formula": "SrCuScS3", "space_group": "Cmcm", "property": "point defect", "of": {"defect": "Cu on Sr's site"}, "method": {"name": "r²SCAN supercell at one k-point, searched from several starting structures in PBEsol, corrected for its size, and set against HSE06's band edges", "program": "VASP 6.6.1, with our DFT code for the band edges and the permittivity, and pydefect 0.10.1 for the correction"}, "notes": ["Charges from +1 to −3 were calculated, in a supercell of 60 atoms whose images lie 9.7 Å apart. There, at one mean-value k-point, away from Γ, VASP relaxed 17 defect structures with PBEsol, and then, with r²SCAN, the best at each charge that the defect held. A relaxation stops, often at its first step in the second functional, once it is predicted to gain under 4 meV more in the first or 8 meV in the second, and that gain is counted. One that runs out of steps may have up to 50 meV left. The size correction (after Kumagai and Oba) uses a static permittivity of 13 to 21 by axis.", "Where Cu has a partly filled d or f shell, its levels are less sure, since r²SCAN misplaces such a shell.", "The remaining notes are on the crystal's structure and ground state.", "r²SCAN puts Cu's and Ag's filled d levels too high, so such a compound's gap is typically 0.6 to 1.1 eV too narrow, and can close."], "caution": "Some of these results are doubtful; see the notes after them.", "values": {"host_band_gap_eV": 1.89, "stable_charges": [0, -1], "transition_levels": [{"charges": "0/-1", "above_valence_band_eV": 0.03, "below_conduction_band_eV": 1.86, "kind": "shallow acceptor"}], "formation_energy_with_fermi_level_at_valence_band_top_eV": {"0": 1.11, "-1": 1.14}, "formation_energy_with_fermi_level_in_mid_gap_eV": 0.2, "growth_for_these_energies": {"favours_the_defect": "most", "chemical_potentials_from_elements_at_0_K_eV": {"Cu": -0.23, "Sr": -4.87}, "in_equilibrium_with": ["solid CuScS₂ from the Materials Project", "solid CuS from the Materials Project"]}, "opposite_growth": {"chemical_potentials_from_elements_at_0_K_eV": {"Cu": 0.0, "Sr": -3.69}, "in_equilibrium_with": ["elemental Cu", "solid SrS from the Materials Project", "solid SrSc₂S₄ from the Materials Project"], "adds_to_formation_energy_eV": 0.95}}, "structure": {"cell": {"a": 3.827, "b": 12.906, "c": 9.744}, "sites": [["Sr", "4c", 0, 0.2522, 0.25], ["Cu", "4c", 0, 0.5292, 0.25], ["Sc", "4a", 0, 0, 0], ["S", "4c", 0, 0.9275, 0.25], ["S", "8f", 0, 0.3679, 0.5587]], "relaxed_in": "r²SCAN", "starting_structure": "a calculated one, made by putting other elements into a structure from the Materials Project or the Crystallography Open Database and relaxing it with the learned potential PET-OMat"}, "ground_state": {"method": "r²SCAN", "program": "our DFT code", "energy_above_hull_meV_per_atom": 0, "magnetic_order": "none"}, "notes_on_the_results": {"notes": ["Aligned by the mean electrostatic potential, HSE06's valence-band top lies 0.56 eV below r²SCAN's, and its conduction-band bottom 0.16 eV above r²SCAN's, whose gap is 1.17 eV with the supercell's settings. Unless it is said below, a deep level stays put while those edges move, so its depth changes by that edge's shift.", "The level (0/−1) is shallow: no deeper state of its hole was found by a search that began in PBEsol, and a hydrogen-like model with a calculated band mass of 0.68 free-electron masses binds it by roughly 0.031 eV.", "At a charge of −1, it has 3 S at 2.20 to 2.24 Å, where Sr had 8 S at 2.96 to 3.36 Å and 3 Cu at 3.46 to 3.57 Å (of which 3 Cu are now 3.75 to 4.65 Å away and 5 S are now 4.01 to 4.99 Å away), and lies 2.2 Å off the site.", "With the Fermi level less than 0.75 eV below the conduction-band bottom its energy is below zero, so it would form until it had pushed the Fermi level back.", "At a charge of −1 it has moved so far that it is really an interstitial beside a vacancy. Only the nearest neighbours are listed, so longer bonds may be left out."], "on_the_method": {"known_error": "This sort of defect wasn't checked systematically, but donors' levels deeper than 0.1 eV were 0.4 eV from measured ones on average, and anion vacancies' 0.6 eV; formation energies were 0.5 eV off for Schottky and Frenkel pairs, nearly all in halides, and a like calculation of neutral oxygen vacancies was 0.8 eV off."}}, "run_times": {"this_property": ["Our DFT code, r²SCAN single point (12 atoms, 48 k-points): 9 s on 4 vCPUs (Intel Xeon).", "Our DFT code, HSE06 single point with band energies (12 atoms, 96 k-points, bands at 1 k-point): 73 s on 16 vCPUs (AMD EPYC).", "Our DFT code, r²SCAN single point with band energies (12 atoms, 96 k-points, bands at 4 k-points): 16 s on 4 vCPUs (Intel Xeon).", "Our DFT code, r²SCAN DFPT Γ-point phonons, permittivity and Born charges with their ground state (12 atoms, 96 k-points, further k-points of its own for the field's response): 53 s on 16 vCPUs (AMD EPYC).", "pydefect, finite-size charge corrections, 17 runs: 2 to 4 s each on 4 vCPUs (Intel Xeon), summing to 45 s.", "Its runs, timed or not, include those on the perfect crystal, and any on an element, but not those behind its hull of competing phases."]}}